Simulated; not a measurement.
{"formula": "Nb5Sb4", "space_group": "I4/m", "property": "core-level binding energy in X-ray photoemission", "of": {"line": "Sb 3d5/2"}, "method": {"name": "HSE06 without the valence electrons' spin–orbit coupling, with a core electron lifted to the Fermi level on one atom in a supercell of 27 atoms, and the valence electrons relaxed (ΔSCF)", "program": "dft", "known_error": "In our tests without moments, this calculation in HSE06 put 15 measured lines of elements past Ti too low by 0.4 to 2.8 eV, so only differences between one element's crystals should be set against measurements."}, "notes": ["The energies are the calculation's own, with no measured line to set their scale. In the supercell, the DFT code's search for a lower state of the electrons was off. Satellites, vibrations and surfaces are left out."], "caution": "The crystal's structure or ground state is in some doubt; see the notes after the results.", "structure": {"cell": {"a": 10.386, "c": 3.581}, "sites": [["Nb", "2a", 0, 0, 0], ["Nb", "8h", 0.3114, 0.3734, 0], ["Sb", "8h", 0.0543, 0.2914, 0]], "relaxed_in": "r²SCAN", "starting_structure": "a measured one from the Crystallography Open Database"}, "values": {"binding_energy_from_the_fermi_level_eV": 524.89, "counted_from": "the Fermi level"}, "ground_state": {"method": "r²SCAN", "program": "dft", "energy_above_hull_meV_per_atom": 0, "magnetic_order": "none"}, "notes_on_the_results": {"notes": ["The same calculation in plain r²SCAN gives 527.46 eV. Part of that difference is the core's own, and alike in all of the element's crystals.", "The remaining notes are on the crystal's structure and ground state.", "Learned potentials relaxed some other structures of this formula and put them higher, and DFT didn't calculate them, so one may still be lower."]}, "run_times": {"this_property": ["HSE06 single point (9 atoms, 135 k-points): 27 s on 16 vCPUs (AMD EPYC).", "HSE06 ΔSCF core-level binding energy from a ground state and a spin-polarised core-hole run (27 atoms, 45 k-points): 26 min on 32 vCPUs (AMD EPYC).", "r²SCAN single point (9 atoms, 135 k-points): 9 s on 4 vCPUs (AMD EPYC).", "r²SCAN ΔSCF core-level binding energy from a ground state and a spin-polarised core-hole run (27 atoms, 45 k-points): 1.7 min on 16 vCPUs (AMD EPYC).", "Together these used 14 vCPU-hours."]}}